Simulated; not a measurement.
{"film": "amorphous InGaZnO₄ of low density (5.24 g/cm³)", "defect": "one H in an oxygen vacancy", "method": "Plane-wave PAW DFT in VASP 6.6.1, with the potentials In_d, Ga_d_GW, Zn, O and H, at 450 eV, in a periodic amorphous cell of about 72 metal atoms, made self-consistent at the one k-point (¼, ¼, ¼). Each run begins with a rough one in PBEsol, which in a charged cell gives a BRMIX warning, as it starts from neutral atoms. Every run is a single point at a structure that r²SCAN relaxed in our DFT code, in a cell that a learned potential had quenched. A defect's structure is a minimum from a search about one site. It needn't be the lowest there, nor its charge the stable one. The cell has one defect for about 100 O, and a uniform background cancels any charge. Its O are matched to the perfect film's by the least movement, which also names any vacant site, and a distance from the defect is from the nearest of that site and its H. r²SCAN and LAK are meta-GGAs, and HSE06 is a screened hybrid. A quadrupole coupling, as NMR sees it, is C_Q = eQV_zz/h, where V_zz is the largest principal value in size of the electric field gradient at the nucleus, with the atoms at rest and no spin. η is that tensor's asymmetry, from 0 to 1, and near 1 the sign of C_Q means little. Q is 2.85783 for ²H, −25.58 for ¹⁷O, 772 for ¹¹⁵In, 107 for ⁷¹Ga and 122 for ⁶⁷Zn, in mb (Pyykkö, Mol. Phys. 116, 1328, 2018), the last good to 8%. The cores are frozen, so their polarisation is left out. The atoms described are any H, any hydroxyl's O, the nearest metal to any H on metal and, where electrons are trapped, the nearby metal or pair of metals whose spheres gain most s electrons in r²SCAN. Beside an H, those must also match the metals that hold the electrons in our DFT code. If that leaves no O or no metal, the most changed one is added, which is that within 4 Å whose 1s level the defect moves most, up or down. In, Ga and Zn count as bonded to O within 2.65, 2.35 and 2.5 Å, and to H within 2.45, 2.2 and 2.25, and H to O within 1.3.", "film's_making": "The film is modelled by 8 cubic, periodic and stoichiometric cells of 168 atoms, with no surface and no hydrogen of their own. A learned potential cooled each from a melt, at 10 K/ps from 1,900 to 700 K, in a swollen box that it then released, which left it less dense, with wider voids. r²SCAN relaxed the cells to zero pressure, though a cube keeps a shear stress of about 1 GPa, and aged them: it put a vacancy (neutral, and +2) or a proton at each O, or a hydride beside each metal atom, relaxed, undid that and relaxed again, and kept any form that was over 0.04 eV lower with no O–O or metal–metal bond. A wider search can still find lower ones. A sputtered or ALD film isn't made so, and its structure may differ.", "known_errors": "Against PySCF's r²SCAN with all electrons in 11 small molecules, the gradients at In, Ga and Zn were on average 10 to 12% too small with the usual potentials, and 2 to 4% with semicore ones, which free the next s and p shells. With either they were about 4% too small at O, and 3% too large at H. In four cells of amorphous InGaZnO₄, semicore potentials raised In's by 10%, Ga's by 9% and Zn's by 4%. No value here is corrected for that. In five defects' cells with the usual potentials, a cutoff of 600 eV or four k-points moved an element's in r²SCAN by under 1% on average. No larger cell was tried, and no second code has repeated a film.", "lab_check": "Against seven measured couplings of Zn, Ga and O in crystalline oxides and hydroxides, r²SCAN's median miss was 20%, which misses our bar of 15%, LAK's 20% and HSE06's 18%. r²SCAN's were 20 to 26% too small at three Ga, 43% at the one Zn, and up to 17% too large at three O. With semicore potentials, which we tried afterwards, its median miss was 18%. We found none at In or H, or in a film.", "series": "Quadrupole couplings: single H atoms in oxygen vacancies in amorphous InGaZnO₄ of low density (5.24 g/cm³)", "cell": {"name": "cell 7, site 142", "atoms_with_no_defect": "In24 Ga24 Zn24 O96", "side_Å": 13.43, "film's_density_g/cm³": 5.24}, "charge": "+1", "hydrogen_is": "H on metal", "metals_about_the_vacant_site_in_the_perfect_film": "Ga2Zn2", "atoms_within_4_Å_of_the_defect_or_described_below,_by_their_numbers_in_this_cell,_xyz_in_Å": "the vacant site: -0.36 0.14 0.04; H 167: 0.00 0.00 0.00; Ga 41: 0.17 -0.86 1.45; Ga 37: 0.97 1.12 -0.98; Zn 59: -1.21 2.50 0.71; O 166: 0.11 2.67 -0.58; O 78: 1.61 -1.93 1.16; O 91: 2.66 0.68 -0.48; O 129: 0.14 0.34 2.80; O 106: -2.84 1.65 0.24; O 163: 0.85 0.62 -2.75; O 86: -1.12 -2.11 1.83; Zn 64: 2.98 -1.32 -0.08; Zn 58: -2.64 -1.03 -2.07; O 136: -2.30 0.75 -2.60; O 156: 2.24 -1.84 -1.85; O 138: -3.09 -1.95 -0.54; Ga 44: -3.19 1.94 -1.54; Ga 32: 1.78 -0.86 -3.30; O 92: -2.74 0.06 3.08; O 141: -1.88 2.95 2.44", "nuclei": [{"nucleus": "²H of atom 167", "is": "an H on metal", "neighbours_(and_how_many_O_each_metal_has)": "Ga at 1.70 Å (3 O), Ga at 1.78 Å (3 O); nearest O at 2.74 and 2.77 Å", "C_Q_MHz": {"r²SCAN": 0.074, "LAK": 0.077, "HSE06": 0.077}, "η": {"r²SCAN": 0.16, "LAK": 0.15, "HSE06": 0.16}}, {"nucleus": "¹⁷O of atom 166", "is": "the most changed O within 4 Å", "neighbours_(and_how_many_O_each_metal_has)": "Ga at 1.82 Å (3 O), Zn at 1.86 Å (3 O), In at 2.24 Å (5 O)", "from_the_defect_Å": 2.65, "in_the_perfect_film": "Ga at 1.85 Å (4 O), Zn at 1.89 Å (4 O), In at 2.16 Å (5 O)", "moved_from_there_Å": 0.09, "in_the_perfect_film_in_r²SCAN": {"C_Q_MHz": 5.13, "η": 0.57}, "C_Q_MHz": {"r²SCAN": 5.69, "LAK": 5.33, "HSE06": 5.87}, "η": {"r²SCAN": 0.66, "LAK": 0.67, "HSE06": 0.67}}, {"nucleus": "⁷¹Ga of atom 41", "is": "the nearest metal to an H on metal", "neighbours": "O at 1.80, 1.82 and 1.84 Å; H at 1.70 Å; nearest metal Ga at 3.11 Å", "from_the_defect_Å": 1.7, "in_the_perfect_film": "O at 1.82, 1.82, 1.85 and 1.86 Å; nearest metal Ga at 3.09 Å", "moved_from_there_Å": 0.07, "in_the_perfect_film_in_r²SCAN": {"C_Q_MHz": -13.8, "η": 0.64}, "C_Q_MHz": {"r²SCAN": -19.4, "LAK": -19.3, "HSE06": -20.4}, "η": {"r²SCAN": 0.73, "LAK": 0.74, "HSE06": 0.75}}], "other_atoms_within_4_Å": {"columns": "the atom (and its neighbours), its distance from the defect in Å, C_Q in MHz in the perfect film in r²SCAN, the same here in r²SCAN, LAK and HSE06, and η here in r²SCAN", "rows": ["Ga 37 (3 O and 1 H, was 4 O) 1.78 -16.1 28.5 28.5 30.0 0.67", "Zn 59 (3 O, was 4 O) 2.60 36.3 55.5 55.9 56.0 0.37", "O 78 (InGaZn) 2.77 4.84 4.68 4.31 4.92 0.79", "O 91 (InGaZn) 2.79 -5.37 -5.38 -5.07 -5.62 0.83", "O 129 (In2Ga) 2.81 4.45 4.67 4.30 4.85 0.77", "O 106 (InGaZn, was InGaZn2) 2.91 2.39 3.98 3.65 4.13 0.49", "O 163 (Ga2Zn) 2.94 5.19 5.13 4.77 5.35 0.70", "O 86 (InGa2) 2.97 4.81 5.04 4.69 5.26 0.42", "Zn 64 (5 O) 3.26 9.4 9.7 10.0 9.6 0.46", "Zn 58 (4 O) 3.32 27.9 38.5 39.0 39.4 0.91", "O 136 (GaZn2) 3.33 3.59 -3.34 -3.13 -3.50 0.86", "O 156 (InGaZn) 3.44 4.33 4.31 3.85 4.56 0.27", "O 138 (InGaZn) 3.48 5.17 4.95 4.57 5.18 0.27", "Ga 44 (4 O) 3.71 -12.4 -11.8 -11.7 -12.3 0.23", "Ga 32 (4 O) 3.85 16.2 16.4 16.4 17.0 0.43", "O 92 (InGa2) 3.85 4.77 5.11 4.76 5.31 0.18", "O 141 (In2GaZn) 3.99 2.39 3.12 2.87 3.21 0.39"]}, "run_times": ["r²SCAN ground state, with core levels and field gradients, in VASP, 2 runs (168 atoms): 525 to 676 s each on 16 vCPUs (AMD EPYC).", "LAK ground state, with core levels and field gradients, in VASP (168 atoms): 859 s on 16 vCPUs (AMD EPYC).", "HSE06 ground state, with core levels and field gradients, in VASP (168 atoms): 3,116 s on 16 vCPUs (AMD EPYC)."]}